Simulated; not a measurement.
{"formula": "RbNa2Mn3(P2O7)2Cl", "space_group": "C2/c", "property": "electric field gradients and quadrupole couplings", "method": {"name": "r²SCAN+U (U = 1.7 eV on Mn)", "program": "dft", "known_error": "In our tests on 74 crystals, none a known magnet or with a U, 83 quadrupole couplings lay typically 10% from the measured ones, but small ones can be far off, and in four salts with nearly degenerate d orbitals Fe's Mössbauer splittings were mostly 1.6 to 3 times too large."}, "notes": ["The gradients are for atoms at rest. Vzz is the tensor's principal value of largest size. A coupling is the size of eQVzz/h, for the isotope's tabulated quadrupole moment Q (Stone, IAEA, INDC(NDS)-0833, 2021). A site's number counts its element's sites in the structure's order.", "The gradients are those of the magnetic state, whose order, uneven filling of the orbitals or slight distortion can give a site a gradient or an asymmetry that the structure's symmetry forbids. Where it makes a site's atoms differ, the largest is given. An NQR line leaves out the hyperfine field of that order, which would split it.", "The remaining notes are on the crystal's structure and ground state.", "In our tests on oxides of divalent Mn or Ni, the gap in r²SCAN with a U was mostly too narrow, by up to 1.8 eV.", "r²SCAN+U can choose the wrong magnetic order, or give one to a crystal that really has none."], "values": {"sites": {"Rb": {"Vzz_1e21_V_per_m2": 3.86, "asymmetry": 0.65, "isotope": "87Rb", "quadrupole_coupling_size_MHz": 12.5, "highest_NQR_line_MHz": 6.66}, "Na": {"Vzz_1e21_V_per_m2": -0.93, "asymmetry": 0.3, "isotope": "23Na", "quadrupole_coupling_size_MHz": 2.33, "highest_NQR_line_MHz": 1.18}, "Mn1": {"Vzz_1e21_V_per_m2": -9.17, "asymmetry": 0.16, "isotope": "55Mn", "quadrupole_coupling_size_MHz": 73.2, "highest_NQR_line_MHz": 21.8}, "Mn2": {"Vzz_1e21_V_per_m2": 2.89, "asymmetry": 0.76, "isotope": "55Mn", "quadrupole_coupling_size_MHz": 23.1, "highest_NQR_line_MHz": 6.35}, "P1": {"Vzz_1e21_V_per_m2": 6.02, "asymmetry": 0.07}, "P2": {"Vzz_1e21_V_per_m2": 5.67, "asymmetry": 0.1}, "O1": {"Vzz_1e21_V_per_m2": 8.67, "asymmetry": 0.19, "isotope": "17O", "quadrupole_coupling_size_MHz": 5.37, "highest_NQR_line_MHz": 1.6}, "O2": {"Vzz_1e21_V_per_m2": 12.8, "asymmetry": 0.41, "isotope": "17O", "quadrupole_coupling_size_MHz": 7.91, "highest_NQR_line_MHz": 2.3}, "O3": {"Vzz_1e21_V_per_m2": 8.58, "asymmetry": 0.52, "isotope": "17O", "quadrupole_coupling_size_MHz": 5.31, "highest_NQR_line_MHz": 1.52}, "O4": {"Vzz_1e21_V_per_m2": 7.91, "asymmetry": 0.32, "isotope": "17O", "quadrupole_coupling_size_MHz": 4.9, "highest_NQR_line_MHz": 1.44}, "O5": {"Vzz_1e21_V_per_m2": 8.68, "asymmetry": 0.35, "isotope": "17O", "quadrupole_coupling_size_MHz": 5.37, "highest_NQR_line_MHz": 1.58}, "O6": {"Vzz_1e21_V_per_m2": 8.71, "asymmetry": 0.27, "isotope": "17O", "quadrupole_coupling_size_MHz": 5.39, "highest_NQR_line_MHz": 1.6}, "O7": {"Vzz_1e21_V_per_m2": 8.89, "asymmetry": 0.12, "isotope": "17O", "quadrupole_coupling_size_MHz": 5.5, "highest_NQR_line_MHz": 1.65}, "Cl": {"Vzz_1e21_V_per_m2": -6.46, "asymmetry": 0.33, "Vzz_axis": "at 90° to its shortest bond (to Mn)", "isotope": "35Cl", "quadrupole_coupling_size_MHz": 12.8, "highest_NQR_line_MHz": 6.49}}}, "structure": {"cell": {"a": 21.173, "b": 5.243, "c": 13.857, "beta": 119.55}, "sites": [["Rb", "4a", 0, 0, 0], ["Na", "8f", 0.2208, 0.0269, 0.1544], ["Mn", "4e", 0, 0.5522, 0.25], ["Mn", "8f", 0.1565, 0.0126, 0.8443], ["P", "8f", 0.1184, 0.4948, 0.6702], ["P", "8f", 0.1581, 0.4848, 0.4932], ["O", "8f", 0.0405, 0.5005, 0.6457], ["O", "8f", 0.1076, 0.4525, 0.0478], ["O", "8f", 0.1189, 0.3713, 0.8832], ["O", "8f", 0.1547, 0.2359, 0.7076], ["O", "8f", 0.1585, 0.1976, 0.4786], ["O", "8f", 0.1664, 0.2907, 0.2447], ["O", "8f", 0.2317, 0.4052, 0.0735], ["Cl", "4e", 0, 0.0403, 0.25]], "relaxed_in": "r²SCAN+U (U = 1.7 eV on Mn)", "starting_structure": "a measured one from the Crystallography Open Database"}, "ground_state": {"method": "r²SCAN+U", "program": "dft", "energy_above_hull_meV_per_atom": 0, "magnetic_order": "antiferromagnetic"}, "notes_on_the_results": {"notes": ["By Löwdin's projections, Cl's p orbital along the axis of Vzz holds 1.95 electrons, and the two across it 1.87 each on average. These counts move charge from anions to cations, so they compare only between sites with like neighbours, and to about 0.03 electron. In our tests an imbalance of under 0.2 electron followed the gradient poorly."]}, "run_times": {"this_property": ["r²SCAN+U single point with electric field gradients (100 atoms, 40 k-points, spin-polarised): 10 min on 32 vCPUs (AMD EPYC).", "r²SCAN+U single point (100 atoms, 40 k-points, spin-polarised): 12 min on 32 vCPUs (AMD EPYC).", "Together these used 12 vCPU-hours."]}}